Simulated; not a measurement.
{"formula": "TiVB2", "space_group": "Amm2", "property": "electric field gradients and quadrupole couplings", "method": {"name": "r²SCAN", "program": "dft", "known_error": "In our tests on 74 crystals, 83 quadrupole couplings of various elements lay typically 10% from the measured ones, and within 25% four times in five, though small ones can be far off."}, "notes": ["The gradients are for atoms at rest. Vzz is the tensor's principal value of largest size. A coupling is the size of eQVzz/h, for the isotope's tabulated quadrupole moment Q (Stone, IAEA, INDC(NDS)-0833, 2021). A site's number counts its element's sites in the structure's order."], "caution": "Some of these results are doubtful; see the notes after them.", "values": {"sites": {"Ti": {"Vzz_1e21_V_per_m2": 1.26, "asymmetry": 0.01, "isotope": "49Ti", "quadrupole_coupling_size_MHz": 7.55, "highest_NQR_line_MHz": 1.62}, "V": {"Vzz_1e21_V_per_m2": 1.81, "asymmetry": 0.1, "isotope": "51V", "quadrupole_coupling_size_MHz": 2.27, "highest_NQR_line_MHz": 0.487}, "B1": {"Vzz_1e21_V_per_m2": -0.11, "asymmetry": 0.42, "Vzz_axis": "along c", "isotope": "11B", "quadrupole_coupling_size_MHz": 0.111, "highest_NQR_line_MHz": 0.057}, "B2": {"Vzz_1e21_V_per_m2": -0.15, "asymmetry": 0.38, "Vzz_axis": "along b", "isotope": "11B", "quadrupole_coupling_size_MHz": 0.144, "highest_NQR_line_MHz": 0.074}}}, "structure": {"cell": {"a": 2.998, "b": 3.134, "c": 8.284}, "sites": [["Ti", "2a", 0, 0, 0], ["V", "2b", 0.5, 0, 0.2926], ["B", "2a", 0, 0, 0.712], ["B", "2b", 0.5, 0, 0.5937]], "relaxed_in": "r²SCAN", "starting_structure": "a calculated one, made by putting other elements into a structure from the Materials Project or the Crystallography Open Database and relaxing it with the learned potential PET-OMat"}, "ground_state": {"method": "r²SCAN", "program": "dft", "energy_above_hull_meV_per_atom": 17, "magnetic_order": "none"}, "notes_on_the_results": {"notes": ["By Löwdin's projections, B1's p orbital along the axis of Vzz holds 0.96 electrons, and the two across it 0.90 each on average; B2's p orbital along the axis of Vzz holds 0.96 electrons, and the two across it 0.91 each on average. These counts move charge from anions to cations, so they compare only between sites with like neighbours, and to about 0.03 electron. In our tests an imbalance of under 0.2 electron followed the gradient poorly.", "At Ti and V, a coarser mesh of k-points may change the gradient by up to a quarter, or by 0.04 × 10²¹ V/m² where it is small."]}, "run_times": {"this_property": ["r²SCAN single point with electric field gradients, 2 runs (4 atoms): 11 s (10,164 k-points) and 29 s (26,244 k-points) on 16 vCPUs (AMD EPYC).", "r²SCAN single point (4 atoms, 5,400 k-points): 22 s on 4 vCPUs (AMD EPYC).", "Together these used 12 vCPU-minutes."]}}